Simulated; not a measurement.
{"formula": "BeF2", "space_group": "P3_121", "property": "Raman spectrum", "method": {"name": "harmonic modes at Γ, from force constants, Born charges and Raman tensors by perturbation theory in r²SCAN, with Placzek's formula for a powder's areas at 532 nm and 300 K, off resonance", "program": "The DFT code, with our own scripts for the modes, their symmetries and their areas", "known_error": "In our tests on 40 insulators, half of 110 measured Raman lines were met within 1.4%, and nine in ten within 7%; the line of largest area was the one that is measured strongest in 8 of 10 crystals (whose spectra we took from memory), and no efficiency was set against a measured one."}, "notes": ["Strongest means of largest area. Widths aren't calculated, and a narrow line may stand taller.", "Only a few kinds of bond are examined in naming a mode's motion, so it may also stretch others.", "Stability away from Γ wasn't calculated.", "The remaining notes are on the crystal's structure and ground state.", "The gap of a halide in r²SCAN is typically 25 to 35% too narrow, by our tests."], "caution": "Some of these results are doubtful; see the notes after them.", "structure": {"cell": {"a": 4.68, "c": 5.139}, "sites": [["Be", "3a", 0.4631, 0, "1/3"], ["F", "6c", 0.1339, 0.7213, 0.4441]], "relaxed_in": "r²SCAN", "starting_structure": "a measured one from the Crystallography Open Database"}, "values": {"lines_allowed_by_symmetry": 12, "strongest_line_cm-1": 180, "strongest_line_percent_of_area": 38, "strongest_line_efficiency_1e-9_per_cm_per_sr": 4.4, "total_efficiency_1e-9_per_cm_per_sr": 12, "lines": [{"frequency_cm-1": 97, "symmetry": "E", "area_percent_of_strongest": 27, "kinetic_energy_and_motion": "F 98%"}, {"frequency_cm-1": 180, "symmetry": "A1", "area_percent_of_strongest": 100, "kinetic_energy_and_motion": "F 95%"}, {"frequency_cm-1": 196, "symmetry": "E", "area_percent_of_strongest": 4, "kinetic_energy_and_motion": "F 97%"}, {"frequency_cm-1": 308, "symmetry": "E", "area_percent_of_strongest": 7, "kinetic_energy_and_motion": "F 93%"}, {"frequency_cm-1": 311, "symmetry": "A1", "area_percent_of_strongest": 67, "kinetic_energy_and_motion": "F 88%"}, {"frequency_cm-1": 370, "symmetry": "A1", "area_percent_of_strongest": 52, "kinetic_energy_and_motion": "F 75%, Be 25%"}, {"frequency_cm-1": 388, "symmetry": "E", "area_percent_of_strongest": 2, "kinetic_energy_and_motion": "F 80%, Be 20%"}, {"frequency_cm-1": 600, "symmetry": "E", "area_percent_of_strongest": "<1", "kinetic_energy_and_motion": "F 78%, Be 22%"}, {"frequency_cm-1": 764, "symmetry": "E", "area_percent_of_strongest": "<1", "kinetic_energy_and_motion": "Be 61%, F 39%; stretches Be–F"}, {"frequency_cm-1": 767, "symmetry": "A1", "area_percent_of_strongest": "<1", "kinetic_energy_and_motion": "Be 58%, F 42%; stretches Be–F"}, {"frequency_cm-1": 820, "symmetry": "E", "area_percent_of_strongest": 2, "kinetic_energy_and_motion": "Be 92%; stretches Be–F"}, {"frequency_cm-1": 878, "symmetry": "E", "area_percent_of_strongest": 3, "kinetic_energy_and_motion": "Be 73%, F 27%; stretches Be–F"}], "optical_modes_by_where_symmetry_allows_them": {"Raman": "4A1", "infrared": "4A2", "Raman and infrared": "8E"}, "mean_electronic_permittivity": 1.8}, "ground_state": {"method": "r²SCAN", "program": "dft", "energy_above_hull_meV_per_atom": 0, "magnetic_order": "none"}, "notes_on_the_results": {"notes": ["The line at 311 cm⁻¹ is 67% as strong as the strongest, so the calculation's error could make them change places.", "In the vibration at 180 cm⁻¹, with the largest move of an atom taken as 0.1 Å, the first-order changes of length include +0.02 Å for Be–F (1.55 Å long).", "Polar modes are given at their transverse frequencies, with only the Raman area that is scattered within about 15 cm⁻¹ of those. Their longitudinal and oblique waves scatter at other frequencies, up to 995 cm⁻¹, and are left out of the lines, the total and the shares."]}, "run_times": {"this_property": ["r²SCAN DFPT Γ-point phonons, permittivity and Born charges with their ground state (9 atoms, 5×5×5 k-mesh, further k-points of its own for the field's response): 12 s on 16 vCPUs (AMD EPYC).", "r²SCAN DFPT Raman tensors and χ⁽²⁾ with their ground state (9 atoms, 48 k-points, 100-point k-mesh for the density and further k-points of its own for the field's response): 12 s on 16 vCPUs (AMD EPYC).", "Together these used 6.4 vCPU-minutes."]}}